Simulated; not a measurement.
{"molecule": "V(O)H3", "what": "How trihydridooxovanadium ionises, takes up an electron and breaks into ions, in the gas", "formula": "H3OV", "about": "Each species is calculated as one molecule in vacuum, in its lowest form found. Molecules are chosen to fill series, and some have never been made.", "series": ["The ions of M(O)H3, in the gas", "The ions of V(O)X3, in the gas", "The ions of V(O)Hₙ, in the gas", "Ions by the loss of O from M(O)H3, in the gas", "Ions by the loss of O from V(O)X3, in the gas", "Ions by the loss of O from V(O)Hₙ, in the gas", "Ions by the loss of H from M(O)H3, in the gas", "Ions by the loss of X from V(O)X3, in the gas", "Ions by the loss of H from V(O)Hₙ, in the gas"], "method": {"program": "PySCF 2.15.1, with density fitting. Our own code converges most of its orbitals, by direct minimisation, moves the atoms, and does some of its sums in a faster order.", "structures": "Relaxed in ωB97X-D3(BJ) and def2-TZVP (def2-SVP on C and H past 12 atoms), with core potentials beyond Kr, and with diffuse s and p functions for an anion. Differences of its forces gave the harmonic vibrations. Hirshfeld's charges and spins rest on spherical, spin-restricted Hartree–Fock atoms in their ground configurations, with fractional fillings.", "search": "A neutral's shapes, conformers and spins were searched with the learned potential OrbMol-v2, and then with DFT. Each ion was relaxed in its likely spins, first in def2-SVP, from the neutral's structure, from forms that the potential proposed and, with up to 8 atoms, from stretched and bent ones. It's the lowest form that any start reached, even if its bonds changed. Other isomers weren't searched for, and may lie lower. For V(O)H2⁺, a low form with other bonds that the search had passed over was then tried in ωB97M-V. Whatever its spin, such a further form is given only if, with the shared terms, it's over 0.05 eV below the first in ωB97M-V, and below it in another functional too.", "energies": "Differences of single points on those structures, with all electrons and scalar relativity (X2C), in x2c-TZVPPall with diffuse s, p and d functions (on H, x2c-TZVPall with a diffuse s). Each electronic state is the lowest found in ωB97X-D3(BJ), and the other methods start from it. Open shells are unrestricted, and so is a singlet where that was found to lower it. The main method is ωB97M-V, whose VV10 term is added after convergence, and B2GP-PLYP is a double hybrid. Each species has the spin that is lowest in ωB97M-V, unless all three other functionals put another lower. PBE0, and r²SCAN more so, tend to spread a hole or an extra electron too widely, which makes such ions too stable. An anion counts only if it holds its electron, in ωB97M-V and at its own structure, since the energy of one that doesn't depends on the basis.", "CCSD(T)": "On BHandHLYP's determinant of the same state, in x2c-QZVPPall with diffuse s to f functions (on H, x2c-TZVPPall with diffuse s and p). The empty orbitals are cut to the natural ones with fillings over about 10⁻⁴, and MP2 adds the rest. The valence is correlated, with the outer core of groups 1 to 12 and the filled d shell of groups 13 and 14. It isn't extrapolated to a complete basis.", "shared_terms": "Every method's value includes the same spin–orbit shift, from two-component X2C with Boettger's screening, in a split-valence basis, with 30% exact and 70% non-collinear Slater exchange, whose spin part is scaled where a transition metal's spin would otherwise change. In tests that scaling itself lowered a state by up to 0.14 eV (2% of an ionisation energy), and which states had it isn't recorded. The shift can also miss much of a degenerate level's lowering, which matters most in small radicals of heavy metals. Adiabatic values and thresholds are for 0 K, with the same unscaled zero-point energies. Vertical ones have none. An affinity is positive where the anion lies below the neutral.", "neutrals_whose_search_was_refined_in_PBE0-D3(BJ)_in_dft": ["V(O)H3", "VH3", "V(O)H2"]}, "checks_against_measurements": ["On 24 measured vertical ionisation energies of transition metals' compounds (d⁰ and d¹⁰ halides and oxides, metallocenes and two carbonyls), ωB97M-V is off by a mean of 0.22 eV (2.3%), which passes the limit of 5% that was set beforehand, as do its trends. It had no case like this one, so this counts as unchecked.", "On 23 measured adiabatic ionisation energies of transition metals' compounds (small oxides, carbonyls, Cp compounds and three monofluorides), ωB97M-V is off by a mean of 0.22 eV (2.9%), which passes the limit of 5% that was set beforehand, as do its trends. It had no case like this one, so this counts as unchecked.", "On 36 measured adiabatic electron affinities of transition metals' compounds (mostly oxides and carbonyls, with only two halides), ωB97M-V is off by a mean of 0.20 eV (9.8%), which passes the limit of 12% that was set beforehand, as do its trends. It had no case like this one, so this counts as unchecked.", "On 14 measured vertical detachment energies (two thirds of them of metal halides' closed-shell anions), ωB97M-V is off by a mean of 0.13 eV (2.7%), but that is too few to judge. It gave no value for 1 more. Its mean signed error is -2.0%, and its largest is 0.22 eV. Its differences between related molecules are 17% off, and 5 of the 5 that are clearly not zero have the right sign. The other methods' mean errors are PBE0-D3(BJ) 11.1% on 14, r²SCAN-D4 15.0% on 14, B2GP-PLYP-D3(BJ) 5.4% on 14, CCSD(T) 1.2% on 14.", "On 16 measured thresholds of dissociative ionisation (of halomethanes, three hydrides and three carbonyls), ωB97M-V is off by a mean of 0.25 eV (2.1%), which passes the limit of 3% that was set beforehand, as do its trends. It had no case like this one, so this counts as unchecked.", "Vertical affinities and the other thresholds have no check of their own."], "check_of_the_search": "120 of these molecules, of up to 25 atoms, were drawn at random and calculated again from other starts, with twice the search. Of 63 main-group ones, 59 kept their ionisation energies and adiabatic affinity within 0.05 eV (about 0.5% of an ionisation energy), and in 1 a value changed by over 0.2 eV or only one search found the ion. Of 57 with a transition metal, 54 kept their ionisation energies and adiabatic affinity within 0.05 eV (about 0.5% of an ionisation energy), and in none a value changed by over 0.2 eV or only one search found the ion.", "check_in_a_second_code": "Psi4 1.11 repeated ωB97M-V's single points for 56 small molecules drawn at random, from its own first guess and with no search for the electronic state. Of 99 adiabatic ionisation energies and affinities, 88 agree within 0.02 eV (about 0.2% of an ionisation energy, or 1% of an affinity), and 9 differ by over 0.1 eV. In 8 of those Psi4's total energies are the higher, as they would be if it stopped in a higher state. The median difference is 0.3 meV. ", "doubts": ["Some of these results are doubtful; see the notes after them."], "ionisation": {"vertical_ionisation_energy": {"eV": {"ωB97M-V": 12.0, "PBE0-D3(BJ)": 11.78, "r²SCAN-D4": 11.71, "B2GP-PLYP-D3(BJ)": 12.08, "CCSD(T)": 11.75}, "agreement": "They agree on its sign, and span 0.37 eV (3% of ωB97M-V's).", "of_which_eV": {"spin–orbit": 0.0}}, "adiabatic_ionisation_energy": {"the_ion_is": "rearranged", "eV": {"ωB97M-V": 7.06, "PBE0-D3(BJ)": 7.06, "r²SCAN-D4": 7.82, "B2GP-PLYP-D3(BJ)": 7.94, "CCSD(T)": 7.82}, "agreement": "They agree on its sign, and span 0.88 eV (12% of ωB97M-V's).", "of_which_eV": {"zero-point": 0.11}}, "the_ion's_relaxation_from_the_neutral's_structure_in_ωB97M-V_eV": -5.04, "the_orbital_that_is_emptied_in_ωB97M-V": {"percent_on": {"H 1s": 58, "V 3d": 37}, "rms_radius_Å": 1.4, "without_that_electron_it_is_a": "doublet"}, "notes": ["V(O)H3⁺ has 1 stretched or broken V–H bond (2.60 Å), 1 new O–H contact at a bonding distance (0.96 Å) and 1 new H–H contact at a bonding distance (0.77 Å).", "A spectrum is unlikely to show the adiabatic value, since that form is so unlike the neutral, and a barrier may lie between them.", "In the search's def2-SVP, the lowest form with the neutral's bonds is a doublet 4.6 eV higher, which may not be a minimum."]}, "attachment": {"vertical_electron_affinity": {"eV": {"ωB97M-V": 1.88, "PBE0-D3(BJ)": 1.8, "r²SCAN-D4": 1.57, "B2GP-PLYP-D3(BJ)": 1.36, "CCSD(T)": 1.64}, "agreement": "They agree on its sign, and span 0.52 eV (28% of ωB97M-V's).", "of_which_eV": {"spin–orbit": 0.0}}, "adiabatic_electron_affinity": {"eV": {"ωB97M-V": 2.45, "PBE0-D3(BJ)": 2.38, "r²SCAN-D4": 2.14, "B2GP-PLYP-D3(BJ)": 1.95, "CCSD(T)": 2.21}, "agreement": "They agree on its sign, and span 0.50 eV (20% of ωB97M-V's).", "of_which_eV": {"zero-point": 0.11, "spin–orbit": 0.0}}, "anion's_vertical_detachment_energy": {"eV": {"ωB97M-V": 2.78, "PBE0-D3(BJ)": 2.69, "r²SCAN-D4": 2.42, "B2GP-PLYP-D3(BJ)": 2.2, "CCSD(T)": 2.45}, "agreement": "They agree on its sign, and span 0.58 eV (21% of ωB97M-V's).", "of_which_eV": {"spin–orbit": 0.0}}, "the_ion's_relaxation_from_the_neutral's_structure_in_ωB97M-V_eV": -0.46, "the_extra_electron's_orbital_in_the_relaxed_anion_in_ωB97M-V": {"percent_on": {"V 3d": 88, "H 1s": 7}, "rms_radius_Å": 1.1, "without_that_electron_it_is_a": "singlet"}}, "breaking": {"a_threshold_is": "The least energy that an electron has to bring, for two parts at rest in their lowest forms. An ion can appear later than that, since no barrier or rate of breaking is calculated, and attachment happens only at the molecule's resonances, which aren't calculated either. A negative threshold means that the step gives out energy. To break a bond into neutrals or an ion pair, an electron usually has to excite the molecule first, which can take several eV more than the energy given. Only the breaks that are listed were calculated, and another, such as one within a ligand or the loss of H2 or HX, may need less.", "breaks": [{"parts": [{"species": "VH3", "name": "vanadium trihydride", "spins": {"VH3": "triplet", "VH3⁺": "quartet", "VH3⁻": "quartet"}, "in_ωB97M-V_eV": {"adiabatic ionisation energy, to VH3⁺ (rearranged)": 6.87, "adiabatic electron affinity": 1.53}, "notes": ["VH3⁺ has 1 new H–H contact at a bonding distance (0.77 Å).", "In the search's def2-SVP, the lowest form with the neutral's bonds is a doublet 2.9 eV higher, which may not be a minimum."]}, {"species": "O", "name": "oxygen atom", "spins": {"O": "triplet", "O⁺": "quartet", "O⁻": "doublet"}, "in_ωB97M-V_eV": {"adiabatic ionisation energy": 13.79, "adiabatic electron affinity": 1.47}}], "thresholds": [{"bond dissociation energy at 0 K": "V(O)H3 → VH3 + O", "eV": {"ωB97M-V": 5.8, "PBE0-D3(BJ)": 5.85, "r²SCAN-D4": 6.59, "B2GP-PLYP-D3(BJ)": 6.83, "CCSD(T)": 6.64}, "agreement": "They agree on its sign, and span 1.03 eV (18% of ωB97M-V's).", "of_which_eV": {"zero-point": -0.2, "spin–orbit": 0.0}}, {"dissociative ionisation": "e⁻ + V(O)H3 → VH3⁺ (rearranged) + O + 2 e⁻", "eV": {"ωB97M-V": 12.67, "PBE0-D3(BJ)": 12.7, "r²SCAN-D4": 13.67, "B2GP-PLYP-D3(BJ)": 13.54, "CCSD(T)": 13.56}, "agreement": "They agree on its sign, and span 1.00 eV (8% of ωB97M-V's).", "of_which_eV": {"zero-point": -0.1, "spin–orbit": 0.0}, "dissociation_energy_of_V(O)H3⁺_into_these_in_ωB97M-V_eV": 5.61}, {"dissociative ionisation": "e⁻ + V(O)H3 → VH3 + O⁺ + 2 e⁻", "eV": {"ωB97M-V": 19.59, "PBE0-D3(BJ)": 19.68, "r²SCAN-D4": 20.28, "B2GP-PLYP-D3(BJ)": 20.48, "CCSD(T)": 20.14}, "agreement": "They agree on its sign, and span 0.89 eV (5% of ωB97M-V's).", "of_which_eV": {"zero-point": -0.2, "spin–orbit": 0.0}, "dissociation_energy_of_V(O)H3⁺_into_these_in_ωB97M-V_eV": 12.53}, {"dissociative attachment": "e⁻ + V(O)H3 → VH3⁻ + O", "eV": {"ωB97M-V": 4.27, "PBE0-D3(BJ)": 4.34, "r²SCAN-D4": 5.18, "B2GP-PLYP-D3(BJ)": 5.4, "CCSD(T)": 5.16}, "agreement": "They agree on its sign, and span 1.13 eV (26% of ωB97M-V's).", "of_which_eV": {"zero-point": -0.29, "spin–orbit": 0.0}, "dissociation_energy_of_V(O)H3⁻_into_these_in_ωB97M-V_eV": 6.72}, {"dissociative attachment": "e⁻ + V(O)H3 → VH3 + O⁻", "eV": {"ωB97M-V": 4.33, "PBE0-D3(BJ)": 4.48, "r²SCAN-D4": 5.1, "B2GP-PLYP-D3(BJ)": 5.45, "CCSD(T)": 5.25}, "agreement": "They agree on its sign, and span 1.12 eV (26% of ωB97M-V's).", "of_which_eV": {"zero-point": -0.2, "spin–orbit": 0.0}, "dissociation_energy_of_V(O)H3⁻_into_these_in_ωB97M-V_eV": 6.78}, {"ion pair": "e⁻ + V(O)H3 → VH3⁺ (rearranged) + O⁻ + e⁻", "eV": {"ωB97M-V": 11.2, "PBE0-D3(BJ)": 11.33, "r²SCAN-D4": 12.18, "B2GP-PLYP-D3(BJ)": 12.16, "CCSD(T)": 12.16}, "agreement": "They agree on its sign, and span 0.98 eV (9% of ωB97M-V's).", "of_which_eV": {"zero-point": -0.1, "spin–orbit": 0.0}}]}, {"parts": [{"species": "V(O)H2", "name": "dihydridooxovanadium", "spins": {"V(O)H2": "doublet", "V(O)H2⁺": "triplet", "V(O)H2⁻": "triplet"}, "in_ωB97M-V_eV": {"adiabatic ionisation energy, to V(O)H2⁺ (rearranged)": 7.34, "adiabatic electron affinity": 2.05}, "notes": ["V(O)H2⁺ has 1 new H–H contact at a bonding distance (0.77 Å)."]}, {"species": "H", "name": "hydrogen atom", "spins": {"H": "doublet", "H⁺": "singlet", "H⁻": "singlet"}, "in_ωB97M-V_eV": {"adiabatic ionisation energy": 13.45, "adiabatic electron affinity": 0.76}}], "thresholds": [{"bond dissociation energy at 0 K": "V(O)H3 → V(O)H2 + H", "eV": {"ωB97M-V": 2.03, "PBE0-D3(BJ)": 1.95, "r²SCAN-D4": 2.26, "B2GP-PLYP-D3(BJ)": 2.33, "CCSD(T)": 2.27}, "agreement": "They agree on its sign, and span 0.38 eV (19% of ωB97M-V's).", "of_which_eV": {"zero-point": -0.22, "spin–orbit": 0.0}}, {"dissociative ionisation": "e⁻ + V(O)H3 → V(O)H2⁺ (rearranged) + H + 2 e⁻", "eV": {"ωB97M-V": 9.37, "PBE0-D3(BJ)": 9.29, "r²SCAN-D4": 9.94, "B2GP-PLYP-D3(BJ)": 9.68, "CCSD(T)": 9.72}, "agreement": "They agree on its sign, and span 0.65 eV (7% of ωB97M-V's).", "of_which_eV": {"zero-point": -0.18, "spin–orbit": 0.0}, "dissociation_energy_of_V(O)H3⁺_into_these_in_ωB97M-V_eV": 2.3}, {"dissociative ionisation": "e⁻ + V(O)H3 → V(O)H2 + H⁺ + 2 e⁻", "eV": {"ωB97M-V": 15.48, "PBE0-D3(BJ)": 15.59, "r²SCAN-D4": 15.87, "B2GP-PLYP-D3(BJ)": 15.91, "CCSD(T)": 15.87}, "agreement": "They agree on its sign, and span 0.43 eV (3% of ωB97M-V's).", "of_which_eV": {"zero-point": -0.22, "spin–orbit": 0.0}, "dissociation_energy_of_V(O)H3⁺_into_these_in_ωB97M-V_eV": 8.41}, {"dissociative attachment": "e⁻ + V(O)H3 → V(O)H2⁻ + H", "eV": {"ωB97M-V": -0.03, "PBE0-D3(BJ)": -0.05, "r²SCAN-D4": 0.47, "B2GP-PLYP-D3(BJ)": 0.6, "CCSD(T)": 0.39}, "agreement": "They leave its sign open, as one is within 0.05 eV of zero, and span 0.65 eV.", "of_which_eV": {"zero-point": -0.29, "spin–orbit": 0.0}, "dissociation_energy_of_V(O)H3⁻_into_these_in_ωB97M-V_eV": 2.42}, {"dissociative attachment": "e⁻ + V(O)H3 → V(O)H2 + H⁻", "eV": {"ωB97M-V": 1.26, "PBE0-D3(BJ)": 1.37, "r²SCAN-D4": 1.58, "B2GP-PLYP-D3(BJ)": 1.82, "CCSD(T)": 1.55}, "agreement": "They agree on its sign, and span 0.56 eV (44% of ωB97M-V's).", "of_which_eV": {"zero-point": -0.22, "spin–orbit": 0.0}, "dissociation_energy_of_V(O)H3⁻_into_these_in_ωB97M-V_eV": 3.71}, {"ion pair": "e⁻ + V(O)H3 → V(O)H2⁺ (rearranged) + H⁻ + e⁻", "eV": {"ωB97M-V": 8.6, "PBE0-D3(BJ)": 8.7, "r²SCAN-D4": 9.26, "B2GP-PLYP-D3(BJ)": 9.17, "CCSD(T)": 9.0}, "agreement": "They agree on its sign, and span 0.66 eV (8% of ωB97M-V's).", "of_which_eV": {"zero-point": -0.18, "spin–orbit": 0.0}}]}], "notes": ["In ωB97M-V the lowest dissociative ionisation here is e⁻ + V(O)H3 → V(O)H2⁺ (rearranged) + H + 2 e⁻, at 9.37 eV. It's the lowest in the other methods too.", "Of the thresholds given, the lowest whose ion keeps its own bonds is e⁻ + V(O)H3 → V(O)H2 + H⁺ + 2 e⁻, at 15.48 eV.", "In ωB97M-V the lowest dissociative attachment here is e⁻ + V(O)H3 → V(O)H2⁻ + H, at -0.03 eV. It's the lowest in the other methods too."]}, "structures": [{"species": "V(O)H3", "spin": "singlet", "in_ωB97X-D3(BJ)": {"parts": [{"part": "V", "count": 1, "Hirshfeld_charge_e": 0.52}, {"part": "O", "count": 1, "distances_Å": {"V–O": 1.532}, "Hirshfeld_charge_e": -0.25}, {"part": "H", "count": 3, "distances_Å": {"V–H": 1.625}, "Hirshfeld_charge_e": -0.09}], "angles_degrees": {"H–V–H": [115], "H–V–O": [104]}, "zero_point_energy_eV": 0.625, "harmonic_wavenumbers_cm⁻¹": "579 580 659 659 669 1200 1902 1902 1925", "atoms_Å": "V 0.000 0.000 0.000; O -0.170 1.143 -1.006; H -0.878 0.486 1.278; H 1.604 -0.047 0.255; H -0.600 -1.291 -0.784"}}, {"species": "V(O)H3⁺", "spin": "doublet", "⟨S²⟩_in_ωB97M-V": 1.7, "starts_relaxed": {"by the learned potential": 22, "by DFT": 9}, "in_ωB97X-D3(BJ)": {"parts": [{"part": "V", "count": 1, "Hirshfeld_charge_e": 0.87, "Hirshfeld_spin": 0.94}, {"part": "O", "count": 1, "distances_Å": {"V–O": 1.727}, "Hirshfeld_charge_e": -0.29, "Hirshfeld_spin": 0.04}, {"part": "H", "count": 1, "distances_Å": {"V–H": 1.985}, "Hirshfeld_charge_e": 0.1, "Hirshfeld_spin": 0.01}, {"part": "H", "count": 1, "distances_Å": {"V–H": 2.007}, "Hirshfeld_charge_e": 0.1, "Hirshfeld_spin": 0.0}, {"part": "H", "count": 1, "distances_Å": {"V–H": 2.6}, "Hirshfeld_charge_e": 0.23, "Hirshfeld_spin": 0.01}], "angles_degrees": {"H–V–H": [22, 97, 106], "H–V–O": [11, 106, 117]}, "zero_point_energy_eV": 0.732, "harmonic_wavenumbers_cm⁻¹": "159 306 381 540 676 834 1083 3856 3969", "atoms_Å": "V 0.000 0.000 0.000; O -0.985 0.307 -1.385; H 1.116 1.625 0.235; H 1.674 1.093 0.179; H -1.064 0.656 -2.279"}}, {"species": "V(O)H3⁻", "spin": "doublet", "⟨S²⟩_in_ωB97M-V": 0.76, "starts_relaxed": {"by the learned potential": 22, "by DFT": 9}, "in_ωB97X-D3(BJ)": {"parts": [{"part": "V", "count": 1, "Hirshfeld_charge_e": 0.09, "Hirshfeld_spin": 1.04}, {"part": "O", "count": 1, "distances_Å": {"V–O": 1.584}, "Hirshfeld_charge_e": -0.44, "Hirshfeld_spin": -0.06}, {"part": "H", "count": 1, "distances_Å": {"V–H": 1.677}, "Hirshfeld_charge_e": -0.2, "Hirshfeld_spin": 0.01}, {"part": "H", "count": 2, "distances_Å": {"V–H": 1.741}, "Hirshfeld_charge_e": -0.23, "Hirshfeld_spin": 0.01}], "angles_degrees": {"H–V–H": [100, 101, 118], "H–V–O": [104, 115]}, "zero_point_energy_eV": 0.513, "harmonic_wavenumbers_cm⁻¹": "215 494 548 567 656 1082 1496 1543 1674", "atoms_Å": "V 0.000 0.000 0.000; O -0.287 1.265 -0.909; H -0.835 0.318 1.419; H 1.628 -0.124 0.604; H -0.791 -1.464 -0.504"}}], "notes_on_the_results": {"doubts": ["ωB97M-V is 0.96 eV from CCSD(T) for e⁻ + V(O)H3 → VH3⁺ (rearranged) + O⁻ + e⁻ (and over 0.35 eV for the adiabatic ionisation energy and 9 more thresholds), so the main value is unsure.", "CCSD(T) is unsure, since its triples move it by 1.62 eV for e⁻ + V(O)H3 → VH3⁺ (rearranged) + O + 2 e⁻ (and over 0.6 eV for the adiabatic ionisation energy and 8 more thresholds).", "In ωB97M-V, V(O)H3⁺ is a mixture of spins (⟨S²⟩ is 1.70, against 0.75 for a pure doublet), and no energy is corrected for that.", "The run of V(O)H3⁺ with spin–orbit coupling didn't converge in its own spin, so its values lack that shift.", "In the reference determinant of CCSD(T), V(O)H3⁺ at the neutral's structure is a mixture of spins (⟨S²⟩ is 0.98, against 0.75 for a pure doublet), which makes CCSD(T) and B2GP-PLYP-D3(BJ) less sure."]}, "run_times": ["ωB97X-D3(BJ) relaxations of a neutral species, with its vibrations, and its single points in four functionals and with spin–orbit coupling, and its ions at that structure, its Hartree–Fock orbitals and its dipole in small fields, in PySCF, 5 runs (1 to 5 atoms): 6 to 189 s each on 4 vCPUs (AMD EPYC).", "CCSD(T) in a quadruple-zeta basis, in PySCF, 6 runs (4 to 5 atoms): 58 to 269 s each on 8 vCPUs (AMD EPYC, Intel Xeon).", "search over the ions' shapes, conformers and spins, with the learned potential OrbMol-v2, 3 runs (4 to 5 atoms): 32 to 43 s each on 4 vCPUs (AMD EPYC, Intel Xeon).", "ωB97X-D3(BJ) relaxations of a cation, with its vibrations, and its single points in four functionals and with spin–orbit coupling, in PySCF, 6 runs (1 to 5 atoms): 4 to 319 s each on 4 vCPUs (AMD EPYC).", "ωB97X-D3(BJ) relaxations of an anion, with its vibrations, and its single points in four functionals and with spin–orbit coupling, in PySCF, 5 runs (1 to 5 atoms): 4 to 354 s each on 4 vCPUs (AMD EPYC).", "CCSD(T) in a quadruple-zeta basis, in PySCF, 9 runs (1 to 4 atoms): 4 to 84 s each on 4 vCPUs (AMD EPYC)."]}